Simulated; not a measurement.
{"material": "P6₃/mmc Zn(0001) on C2 Ni₅Ge₃(100)", "family": "joints between two conductors", "design": {"substrate": "Ni5Ge3", "film": "Zn", "fit": 1}, "method": "One abrupt interface between two stoichiometric slabs in vacuum, at 0 K, with the film strained to the substrate. Indices are on the axes of each space group's standard setting. Each crystal was relaxed beforehand in r²SCAN+rVV10 in VASP. The learned potential PET-MAD ranked its faces and endings, and with D3 chose the arrangement, and but for magnetic metals and some other magnets set the film's thinning and inner displacements and each slab's far face, which DFT holds as they are. r²SCAN+rVV10 in our DFT code (PAW, 480 eV, dipole correction) relaxed up to 6 Å on each side of the interface, and the same atoms of each slab alone, for up to three pairs of endings. The values are those of the pair with the highest work of separation less the cost of its two cuts, which is the potential's less what the bare slabs gain in DFT.", "check_against_measurements": {"summary": "The works were compared with published values for 30 pairs. The 6 pairs of solid elements, whose values rest on estimated surface energies, were 0.27 J/m² off (root mean square), but the 24 of a metal on a carbide, nitride or boride, mostly measured as liquid drops and then raised by 28% (the median by which the solid metals' calculated surface energies exceed their liquids' measured surface tensions), were 1.3 J/m² too high on average, and their differences hardly beat predicting none (1.15 against 1.26 J/m²). The work functions of 41 faces, nearly all of elements, were 0.31 eV off, and 0.11 eV too low on average. Works between other compounds, and the distance, are unchecked. About a fifth of the library was added after this comparison: most of its magnets, ordered alloys and semimetals, every crystal of over 24 atoms, and those with Pr, Nd or a noble gas.", "properties": {"work of separation": {"bar": "missed, with an error in a change of 1.18 J/m², against a bar of 0.45 and 1.44 for predicting no change", "least_change_taken_as_resolved": "1.45 J/m²"}, "contact potential": {"bar": "missed, with an error in a change of 0.41 eV, against a bar of 0.30 and 0.82 for predicting no change", "least_change_taken_as_resolved": "0.45 eV"}}}, "warnings": ["Nothing tests how far the two crystals would react in time, or whether this interface could be grown. Other faces, endings or oxygen contents can give very different values."], "caution": "Some of these results are doubtful; see the notes after them.", "substrate": {"formula": "Ni5Ge3", "space_group": "C2", "lattice_lengths_A": [10.693, 6.659, 6.286], "face": "(100)", "cells_in_the_ending": 1, "outer_planes_before_relaxing": "Ni₂, Ni₂Ge₂ at 0.8 Å, Ni₂ at 1.6 Å, Ni₂Ge₂ at 2.4 Å", "on_the_relaxed_bare_face": "each element's outermost atom lies at a depth of 0.0 Å for Ni and 0.3 Å for Ge", "bare_work_function_eV": 4.83}, "film": {"formula": "Zn", "space_group": "P6_3/mmc", "lattice_lengths_A": [2.628, 2.628, 4.727], "face": "(0001)", "cells_in_the_ending": 1, "outer_planes_before_relaxing": "Zn, Zn at 2.4 Å", "note": "The lattice lengths are the unstrained crystal's, and the bare levels the strained film's.", "bare_work_function_eV": 4.24}, "fit": "15 cells of Zn(0001) on 2 of Ni₅Ge₃(100), with [7-2-50] along [01-1], in 83.7 Å² and 171 atoms; the film is strained by −2.5% and −4.3% in the plane and +7.3% along its normal", "values": {"work_of_separation_J_per_m2": 2.58, "shortest_distance_across_A": 2.37, "contact_potential_eV": -0.6}, "standard_errors": {}, "definitions": {"work_of_separation_J_per_m2": "The energy to part the interface into two relaxed slabs, with the film still strained.", "shortest_distance_across_A": "The shortest distance between an atom of the substrate and one of the film.", "contact_potential_eV": "The film's work function less the substrate's, on the bare faces that join."}, "search": ["the learned potential PET-MAD, with D3's dispersion, relaxed 48 placings of 3 pairs of endings, and has a work of separation of 2.95 J/m² for this one", "Ni₅Ge₃ ends, before relaxing and in one cell of its face, in Ni₂, Ni₂Ge₂ at 0.8 Å, Ni₂ at 1.6 Å, Ni₂Ge₂ at 2.4 Å", "Zn ends, before relaxing and in one cell of its face, in Zn, Zn at 2.4 Å"], "other_endings": ["in the same DFT with Ni₅Ge₃ ending in Ge, Ni₂ at 0.7 Å, Ni₂Ge₂ at 1.5 Å, Ni₂ at 2.3 Å (the cut goes through a plane of Ge₂, and leaves it partly filled, with Ge), which ranks 0.54 J/m² behind: contact potential −0.63 eV and work of separation 1.97 J/m², with a bare work function of 4.87 eV for Ni₅Ge₃ and Zn–Ni nearest across (its joined cell's furthest atom, of Zn, moved 1.68 Å; less sure, for a rearranged joined cell)", "in the same DFT with Ni₅Ge₃ ending in Ge₂, Ni₂ at 0.7 Å, Ni₂Ge₂ at 1.5 Å, Ni₂ at 2.3 Å, which ranks 1.00 J/m² behind: contact potential −0.68 eV and work of separation 1.56 J/m², with a bare work function of 4.91 eV for Ni₅Ge₃ and Zn–Ge nearest across (its joined cell's furthest atom, of Zn, moved 0.86 Å)"], "bonding": "shortest distance across 2.37 Å (Zn–Ni, the film's atom first); contacts within 1.17 times their covalent radii and 0.7 Å of both atoms' shortest: Zn–Ni 41.8 per nm² at 2.37–2.86 Å, Zn–Ge 3.6 per nm² at 2.53–2.77 Å", "structure": {"cell_A": [[6.286, 6.658, 0.0], [-6.286, 6.658, 0.0], [0.0, 0.0, 38.4]], "symbols": "Ge Ge Ni Ni Ge Ge Ni Ni Ni Ni Ni Ni Ge Ge Ni Ni Ge Ge Ni Ni Ge Ge Ni Ni Ni Ni Ni Ni Ge Ge Ni Ni Ge Ge Ni Ni Ge Ge Ni Ni Ni Ni Ni Ni Ge Ge Ni Ni Ge Ge Ni Ni Ge Ge Ni Ni Ni Ni Ni Ni Ge Ge Ni Ni Ge Ge Ni Ni Ge Ge Ni Ni Ni Ni Ni Ni Ge Ge Ni Ni Ge Ge Ni Ni Ge Ge Ni Ni Ni Ni Ni Ni Ge Ge Ni Ni Zn Zn Zn Zn Zn Zn Zn Zn Zn Zn Zn Zn Zn Zn Zn Zn Zn Zn Zn Zn Zn Zn Zn Zn Zn Zn Zn Zn Zn Zn Zn Zn Zn Zn Zn Zn Zn Zn Zn Zn Zn Zn Zn Zn Zn Zn Zn Zn Zn Zn Zn Zn Zn Zn Zn Zn Zn Zn Zn Zn Zn Zn Zn Zn Zn Zn Zn Zn Zn Zn Zn Zn Zn Zn Zn", "substrate_atoms": 96, "positions_from_the_learned_potential_A": [[-2.0, 8.86, 6.83], [-5.14, 7.62, 6.83], [2.17, 3.14, 7.43], [5.32, 6.69, 7.43], [3.4, 5.17, 7.77], [0.26, 4.66, 7.8], [-3.23, 7.43, 8.21], [-0.09, 2.39, 8.2], [-2.31, 9.77, 9.14], [0.83, 6.72, 9.15], [5.05, 5.37, 9.59], [1.95, 4.48, 9.59], [-1.3, 7.74, 9.8], [1.84, 2.1, 9.8], [-0.24, 9.86, 10.56], [2.88, 6.66, 10.58], [0.79, 5.6, 11.27], [3.93, 4.22, 11.27], [4.98, 6.64, 11.91], [1.83, 3.22, 11.93], [-0.26, 8.69, 12.62], [-3.4, 7.81, 12.64], [-0.39, 11.01, 12.83], [2.79, 5.49, 12.83], [0.6, 6.58, 13.52], [-2.56, 9.91, 13.55], [1.53, 2.16, 14.24], [-1.57, 7.68, 14.24], [1.46, 4.47, 14.44], [4.6, 5.37, 14.45], [2.52, 6.53, 15.09], [-0.64, 10.01, 15.14], [-2.77, 8.93, 15.79], [0.41, 0.8, 15.82], [1.42, 3.31, 16.53], [4.58, 6.48, 16.52], [2.43, 5.37, 17.18], [-0.67, 11.12, 17.32], [-3.92, 7.62, 17.37], [-0.75, 8.76, 17.25], [-2.9, 9.86, 17.98], [0.27, 6.58, 18.06], [4.08, 5.38, 18.9], [1.35, 4.46, 19.02], [-2.03, 7.82, 18.97], [1.14, 2.15, 18.91], [-0.86, 9.87, 19.49], [2.17, 6.87, 19.69], [-2.0, 2.2, 6.83], [1.15, 7.62, 6.83], [2.17, 9.8, 7.43], [-0.97, 6.69, 7.43], [-2.88, 5.17, 7.77], [0.26, 11.31, 7.8], [3.06, 7.43, 8.21], [-0.09, 9.05, 8.2], [-2.31, 3.11, 9.14], [-5.46, 6.72, 9.15], [-1.23, 5.37, 9.59], [1.95, 11.14, 9.59], [4.99, 7.74, 9.8], [1.84, 8.76, 9.8], [-0.24, 3.2, 10.56], [-3.4, 6.66, 10.58], [0.79, 12.26, 11.27], [-2.35, 4.22, 11.27], [-1.3, 6.64, 11.91], [1.83, 9.88, 11.93], [-0.26, 2.03, 12.62], [2.88, 7.81, 12.64], [-0.39, 4.35, 12.83], [-3.5, 5.49, 12.83], [-5.69, 6.58, 13.52], [-2.56, 3.25, 13.55], [1.53, 8.82, 14.24], [4.71, 7.68, 14.24], [1.46, 11.14, 14.45], [-1.69, 5.37, 14.45], [-3.77, 6.53, 15.13], [-0.64, 3.37, 15.15], [3.56, 9.02, 15.8], [0.42, 7.46, 15.78], [1.44, 9.99, 16.53], [-1.68, 6.46, 16.53], [-3.73, 5.34, 17.24], [-0.6, 4.45, 17.41], [2.4, 7.69, 17.29], [-0.74, 2.15, 17.3], [-2.89, 3.24, 18.11], [-6.13, 6.6, 18.14], [-1.96, 5.54, 18.93], [1.22, 11.11, 18.87], [4.3, 7.69, 18.85], [1.14, 8.79, 18.91], [-0.92, 3.16, 19.73], [-4.26, 6.77, 19.81], [-2.36, 6.24, 31.57], [-1.1, 6.99, 29.03], [-2.36, 6.24, 26.5], [-0.99, 6.95, 23.4], [-2.3, 6.41, 21.28], [-1.1, 8.46, 31.57], [0.15, 9.21, 29.03], [-1.11, 8.46, 26.5], [0.22, 9.2, 23.82], [-1.22, 8.76, 21.62], [0.15, 10.68, 31.57], [1.41, 11.43, 29.03], [0.15, 10.68, 26.5], [1.34, 11.41, 24.27], [0.83, 10.16, 21.34], [-4.88, 6.24, 31.57], [-3.62, 6.99, 29.03], [-4.88, 6.24, 26.5], [-3.56, 7.04, 24.19], [-4.76, 5.95, 22.05], [-3.62, 8.46, 31.57], [-2.36, 9.21, 29.03], [-3.62, 8.46, 26.5], [-2.27, 9.3, 24.14], [-3.78, 8.35, 21.86], [-2.36, 10.68, 31.57], [-1.1, 11.43, 29.03], [-2.36, 10.68, 26.5], [-1.04, 11.46, 23.07], [3.29, 3.63, 20.43], [5.18, 6.24, 31.57], [0.15, 0.33, 29.03], [5.18, 6.24, 26.5], [0.1, 0.36, 24.04], [-0.32, 12.21, 20.38], [0.15, 1.8, 31.57], [1.41, 2.55, 29.03], [0.15, 1.8, 26.5], [1.43, 2.6, 23.97], [-0.01, 1.32, 21.21], [1.41, 4.02, 31.57], [2.67, 4.77, 29.03], [1.41, 4.02, 26.5], [2.75, 4.82, 23.7], [1.08, 3.78, 21.47], [2.67, 6.24, 31.57], [3.92, 6.99, 29.03], [2.67, 6.24, 26.5], [3.88, 7.1, 23.62], [3.56, 5.91, 21.36], [3.92, 8.46, 31.57], [-1.1, 2.55, 29.03], [3.92, 8.46, 26.5], [-1.16, 2.56, 24.21], [3.67, 8.52, 21.13], [-1.1, 4.02, 31.57], [0.15, 4.77, 29.03], [-1.11, 4.02, 26.5], [0.23, 4.8, 23.89], [-1.33, 4.01, 21.98], [0.15, 6.24, 31.57], [1.41, 6.99, 29.03], [0.15, 6.24, 26.5], [1.44, 6.99, 24.37], [0.03, 5.9, 20.47], [1.41, 8.46, 31.57], [2.67, 9.21, 29.03], [1.41, 8.46, 26.5], [2.69, 9.48, 23.25], [1.36, 7.59, 21.87], [-3.62, 4.02, 31.57], [-2.36, 4.77, 29.03], [-3.62, 4.02, 26.5], [-2.33, 4.87, 24.18], [-3.26, 4.24, 20.43]], "relaxed_positions_A": [[-2.0, 8.86, 6.83], [-5.14, 7.62, 6.83], [2.17, 3.14, 7.43], [5.32, 6.69, 7.43], [3.4, 5.17, 7.77], [0.26, 4.66, 7.8], [-3.23, 7.43, 8.21], [-0.09, 2.39, 8.2], [-2.31, 9.77, 9.14], [0.83, 6.72, 9.15], [5.05, 5.37, 9.59], [1.95, 4.48, 9.59], [-1.3, 7.74, 9.8], [1.84, 2.1, 9.8], [-0.24, 9.86, 10.56], [2.88, 6.66, 10.58], [0.79, 5.6, 11.27], [3.93, 4.22, 11.27], [4.98, 6.64, 11.91], [1.83, 3.22, 11.93], [-0.26, 8.69, 12.62], [-3.4, 7.81, 12.64], [-0.39, 11.01, 12.83], [2.79, 5.49, 12.83], [0.6, 6.58, 13.52], [-2.56, 9.91, 13.55], [1.53, 2.16, 14.24], [-1.57, 7.68, 14.24], [1.44, 4.47, 14.44], [4.59, 5.37, 14.44], [2.52, 6.52, 15.1], [-0.65, 10.01, 15.14], [-2.77, 8.94, 15.8], [0.41, 0.82, 15.83], [1.41, 3.31, 16.53], [4.56, 6.49, 16.52], [2.44, 5.36, 17.2], [-0.66, 11.12, 17.31], [-3.93, 7.63, 17.38], [-0.76, 8.77, 17.27], [-2.93, 9.85, 18.01], [0.23, 6.59, 18.07], [4.11, 5.38, 18.88], [1.29, 4.45, 19.0], [-2.04, 7.8, 19.0], [1.13, 2.14, 18.95], [-0.89, 9.84, 19.5], [2.16, 6.85, 19.69], [-2.0, 2.2, 6.83], [1.15, 7.62, 6.83], [2.17, 9.8, 7.43], [-0.97, 6.69, 7.43], [-2.88, 5.17, 7.77], [0.26, 11.31, 7.8], [3.06, 7.43, 8.21], [-0.09, 9.05, 8.2], [-2.31, 3.11, 9.14], [-5.46, 6.72, 9.15], [-1.23, 5.37, 9.59], [1.95, 11.14, 9.59], [4.99, 7.74, 9.8], [1.84, 8.76, 9.8], [-0.24, 3.2, 10.56], [-3.4, 6.66, 10.58], [0.79, 12.26, 11.27], [-2.35, 4.22, 11.27], [-1.3, 6.64, 11.91], [1.83, 9.88, 11.93], [-0.26, 2.03, 12.62], [2.88, 7.81, 12.64], [-0.39, 4.35, 12.83], [-3.5, 5.49, 12.83], [-5.69, 6.58, 13.52], [-2.56, 3.25, 13.55], [1.53, 8.82, 14.24], [4.71, 7.68, 14.24], [1.44, 11.14, 14.44], [-1.71, 5.37, 14.44], [-3.78, 6.53, 15.13], [-0.65, 3.37, 15.15], [3.55, 9.01, 15.81], [0.41, 7.47, 15.79], [1.43, 9.99, 16.52], [-1.7, 6.48, 16.52], [-3.74, 5.33, 17.24], [-0.61, 4.46, 17.39], [2.38, 7.68, 17.29], [-0.75, 2.16, 17.32], [-2.91, 3.22, 18.13], [-6.14, 6.62, 18.15], [-1.99, 5.51, 18.93], [1.21, 11.1, 18.87], [4.29, 7.7, 18.87], [1.13, 8.78, 18.92], [-0.92, 3.14, 19.75], [-4.25, 6.76, 19.8], [-2.3, 6.32, 31.64], [-1.04, 7.06, 29.11], [-2.3, 6.31, 26.58], [-0.97, 6.99, 23.56], [-2.31, 6.38, 21.36], [-1.04, 8.53, 31.64], [0.21, 9.28, 29.11], [-1.04, 8.53, 26.58], [0.24, 9.24, 23.91], [-1.22, 8.7, 21.64], [0.21, 10.75, 31.64], [1.47, 11.5, 29.11], [0.21, 10.75, 26.58], [1.41, 11.44, 24.34], [0.79, 10.17, 21.36], [-4.81, 6.32, 31.64], [-3.56, 7.06, 29.11], [-4.82, 6.31, 26.58], [-3.52, 7.06, 24.21], [-4.79, 5.96, 22.08], [-3.56, 8.53, 31.64], [-2.3, 9.28, 29.11], [-3.56, 8.53, 26.58], [-2.23, 9.31, 24.19], [-3.79, 8.35, 21.82], [-2.3, 10.75, 31.64], [-1.04, 11.5, 29.11], [-2.3, 10.75, 26.58], [-0.96, 11.54, 23.06], [3.28, 3.69, 20.44], [5.24, 6.32, 31.64], [0.21, 0.4, 29.11], [5.24, 6.31, 26.58], [0.15, 0.38, 24.19], [-0.32, 12.23, 20.38], [0.21, 1.88, 31.64], [1.47, 2.62, 29.11], [0.21, 1.87, 26.58], [1.49, 2.63, 24.02], [-0.04, 1.36, 21.3], [1.47, 4.1, 31.64], [2.73, 4.84, 29.11], [1.47, 4.09, 26.58], [2.82, 4.84, 23.78], [1.09, 3.8, 21.52], [2.73, 6.32, 31.64], [3.99, 7.06, 29.11], [2.73, 6.31, 26.58], [3.97, 7.13, 23.68], [3.56, 5.95, 21.4], [3.99, 8.53, 31.64], [-1.04, 2.62, 29.11], [3.98, 8.53, 26.58], [-1.09, 2.6, 24.31], [3.65, 8.52, 21.18], [-1.04, 4.1, 31.64], [0.21, 4.84, 29.11], [-1.04, 4.09, 26.58], [0.28, 4.82, 23.97], [-1.33, 4.01, 22.03], [0.21, 6.32, 31.64], [1.47, 7.06, 29.11], [0.21, 6.31, 26.58], [1.52, 7.06, 24.39], [-0.01, 5.87, 20.47], [1.47, 8.53, 31.64], [2.73, 9.28, 29.11], [1.47, 8.53, 26.58], [2.71, 9.47, 23.34], [1.29, 7.63, 21.84], [-3.56, 4.1, 31.64], [-2.3, 4.84, 29.11], [-3.56, 4.09, 26.58], [-2.29, 4.88, 24.26], [-3.28, 4.23, 20.45]], "largest_force_eV_per_A": 0.02}, "notes_on_the_results": {"warnings": ["The joined cell has rearranged, moving an atom of Zn in Zn by 1.5 Å, and another search could end elsewhere."]}, "run_times": ["structure search with the learned potential PET-MAD and D3 (171 atoms): 585 s on 16 vCPUs (AMD EPYC).", "r²SCAN+rVV10 relaxation of a slab in our DFT code, 7 runs (75 to 171 atoms): 55 to 409 s each on 16 vCPUs (AMD EPYC, Intel Xeon).", "r²SCAN+rVV10 single point of a slab in our DFT code, 3 runs (171 atoms): 349 to 429 s each on 60 vCPUs (AMD EPYC, Intel Xeon).", "r²SCAN+rVV10 single point of a slab in our DFT code, 4 runs (75 to 96 atoms): 81 to 169 s each on 16 vCPUs (AMD EPYC)."]}